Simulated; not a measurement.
{"formula": "Li4TmY3Se8", "space_group": "R-3m", "property": "refractive index and optical absorption", "method": {"name": "r²SCAN by independent particles, moved to HSE06's gap, without excitons, local fields, phonons or spin–orbit coupling", "program": "our DFT code", "known_error": "We have no test with 4f electrons held in the core, and in our tests on 54 other crystals with direct gaps over 1.2 eV, it missed the refractive index measured below the gap by 3% on average."}, "notes": ["The 4f electrons of Tm are held in the core, so every transition from or to them is missing, and the real crystal can absorb light below these onsets.", "The onsets share the error of HSE06's gap. In our tests on six semiconductors with 4f electrons in the core, HSE06's gap was narrower than the measured one, mostly an edge of absorption, by 0.35 eV on average and by up to 0.6.", "The remaining notes are on the crystal's structure and ground state.", "Tm is calculated as trivalent, with its 4f electrons held in the core, so their moment and levels are left out. Its PAW file is pslibrary's, regenerated with an added f projector that was set by agreement with VASP.", "Tm's empty 4f level may really lie below the conduction band, and narrow the gap.", "The gap in r²SCAN is typically 20 to 30% too narrow, by our tests."], "values": {"refractive_index_at_long_wavelengths": 2.45, "electronic_permittivity": 6.02, "refractive_index_at_589_nm": 2.62, "refractive_index_at_589_nm_by_polarisation": {"across c": 2.67, "along c": 2.53}, "birefringence_at_long_wavelengths": 0.1, "birefringence_at_589_nm": 0.137, "abbe_number": null, "onset_of_direct_absorption_at_1_per_μm_eV": 3.55, "onset_above_band_gap_eV": 1.15, "onset_of_direct_absorption_at_10_per_μm_eV": 3.6, "direct_absorption_at_589_nm_per_μm": 0, "efficiency_of_an_ideal_solar_cell_0.5_μm_thick_by_direct_absorption_percent": 0.9}, "structure": {"cell": {"a": 8.095, "c": 19.461}, "sites": [["Li", "3a", 0, 0, 0], ["Li", "9e", 0.5, 0, 0], ["Tm", "3b", 0, 0, 0.5], ["Y", "9d", 0.5, 0, 0.5], ["Se", "6c", 0, 0, 0.2508], ["Se", "18h", 0.1649, 0.8351, 0.5835]], "relaxed_in": "r²SCAN", "starting_structure": "a calculated one from the Alexandria database"}, "ground_state": {"method": "r²SCAN", "program": "our DFT code", "energy_above_hull_meV_per_atom": 1, "magnetic_order_without_4f_moments": "none"}, "notes_on_the_results": {"notes": ["Every transition is moved up by 0.40 eV, which makes the least direct gap 2.40 eV, as in HSE06. That is also its band gap. The calculated cell is nearly 4 copies of a smaller one, whose bands it folds together, so the least direct gap here may be an indirect gap of that smaller cell.", "The transition across r²SCAN's least direct gap, at Γ in this cell's folded zone, is forbidden or nearly so: its Kane energy 2|p|²/m is under 0.01 eV. The first transition at that point whose mean Kane energy is 1 eV or more lies 1.19 eV higher.", "Direct absorption that is under 1 per μm, but can still matter in a thick piece, begins at the least direct gap of 2.40 eV.", "The polarisations' onsets lie close together: their spread, from where one reaches 1 per μm to where all do, is 0.01 eV.", "Up to 9 eV, the mean ε₂, smoothed by 0.1 eV, has peaks of 12 at 4.0 eV and 10 at 6.2 eV.", "The mean index rises by 0.1473 from 656 to 486 nm, for an Abbe number of 11.0, which doesn't count, since the crystal absorbs at or near those wavelengths.", "Sunlight (AM1.5G) offers 7.5 mA/cm² above the band gap of 2.40 eV, of which a film 500 nm thick on a mirror, with no reflection at its front, absorbs 0.5. With only the radiative loss of a perfect absorber with that gap, a film's efficiency would be 0.9%."]}, "run_times": {"this_property": ["Our DFT code, HSE06 single point with band energies (16 atoms, 3×3×3 k-mesh, bands at 3 k-points): 2.1 min on 16 vCPUs (Intel Xeon).", "Our DFT code, r²SCAN single point with independent-particle optics (16 atoms, 4×4×4 k-mesh, 181 bands, k·p interpolation between the k-points): 2.1 min on 4 vCPUs (Intel Xeon).", "Our DFT code, r²SCAN single point with independent-particle optics (16 atoms, 4×4×4 k-mesh, 1 k-point for the optics, 48 empty bands): 30 s on 4 vCPUs (Intel Xeon).", "Together these used 44 vCPU-minutes."]}}